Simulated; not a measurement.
{"formula": "B4C", "space_group": "R-3m", "property": "lattice thermal conductivity", "of": {"temperature_K": 600}, "method": {"name": "the phonons' Boltzmann equation with three-phonon, four-phonon and isotope scattering, and wave-like tunnelling between branches, on forces from r²SCAN", "program": "The DFT code, phono3py 4.13 and FourPhonon 1.3, with our own scripts for the force constants", "known_error": "In our test of r²SCAN near 300 K on 44 crystals that are bonded in three dimensions, it lay typically 13% above single crystals' measured values and 50% above polycrystals', and one in ten was off by a factor of 2."}, "notes": ["The conductivity is a mean over directions, for the perfect lattice as it is at 0 K, whether or not that survives to this temperature.", "The force constants were fitted to the forces in 84 randomly displaced supercells, with Born charges found by perturbation theory with r²SCAN.", "The strongest bonds set the cubic forces' share, which says little of a loosely held atom.", "The carriers' medians are weighted by the heat that each mode carries, and that of the free path needn't be the product of the other two. These medians follow whichever modes still carry the heat, so more scattering can raise them.", "Branches are counted from the lowest at each wavevector.", "The phonons' mesh has 441 wavevectors, and a listed mode's share of the heat is that of all its equivalent wavevectors together. The modes nearest Γ also stand for the longer waves that the mesh misses, so their shares, and those of the lowest frequencies, depend on the mesh.", "Tunnelling between branches is in the conductivity, and is left out of the shares of the heat and of the medians.", "The grains' walls are taken to scatter every phonon. The values by axis within one grain have the bulk crystal's tunnelling.", "An element's sites are numbered in the order in which the structure lists them.", "Wavevectors q are in the reciprocal axes of the conventional cell.", "The remaining notes are on the crystal's structure and ground state.", "A real form can lie above another if it is made at high pressure or temperature. DFT can also misrank two forms, as r²SCAN puts rutile above anatase, and hcp Co above bcc.", "The gap in r²SCAN is typically 20 to 30% too narrow, by our tests."], "structure": {"cell": {"a": 5.632, "c": 12.076}, "sites": [["B", "18h", 0.1079, 0.8921, 0.3861], ["B", "18h", 0.166, 0.834, 0.1404], ["C", "3a", 0, 0, 0], ["C", "6c", 0, 0, 0.1098]], "relaxed_in": "r²SCAN", "starting_structure": "a calculated one from the Alexandria database"}, "values": {"conductivity_W_per_m_K": 58, "conductivity_by_axis_W_per_m_K": {"a": 56, "b": 56, "c": 62}, "isotopically_pure_conductivity_W_per_m_K": 63, "conductivity_in_100_nm_grains_W_per_m_K": 32, "conductivity_by_axis_within_one_100_nm_grain_W_per_m_K": {"a": 30, "b": 30, "c": 35}, "frequency_below_which_heat_is_carried_in_100_nm_grains_cm-1": {"50%": 272, "90%": 554}, "percent_of_heat_by_the_lowest_three_branches_in_100_nm_grains": 69, "lattice_thermal_diffusivity_mm2_per_s": 14, "isochoric_heat_capacity_MJ_per_m3_K": 4.28, "heat_carriers": {"median_free_path_nm": 75, "median_speed_km_per_s": 7.9, "median_lifetime_ps": 8.4, "percent_of_heat_capacity_that_carries_half_the_heat": 1.1}, "frequency_below_which_heat_is_carried_cm-1": {"50%": 203, "90%": 456}, "percent_of_heat_by_frequency_cm-1": {"0 to 100": 10, "100 to 200": 40, "200 to 300": 26, "300 to 400": 10, "400 to 500": 7, "500 to 600": 3, "over 600": 4}, "percent_of_heat_by_branch": {"1": 23, "2": 31, "3": 27, "4": 3, "5": 3, "6": 2, "7 to 45": 11}, "modes_that_carry_the_most_heat": [{"branch": 3, "at": "q = (1/7, 0, 0)", "equivalent_wavevectors": 6, "frequency_cm-1": 141, "speed_km_per_s": 14, "lifetime_ps": 20, "percent_of_heat": 6.3}, {"branch": 2, "at": "q = (1/7, 0, 0)", "equivalent_wavevectors": 6, "frequency_cm-1": 88, "speed_km_per_s": 8.8, "lifetime_ps": 38, "percent_of_heat": 4.8}, {"branch": 2, "at": "q = (1/7, 0, 1/3)", "equivalent_wavevectors": 6, "frequency_cm-1": 126, "speed_km_per_s": 9.0, "lifetime_ps": 29, "percent_of_heat": 3.3}, {"branch": 3, "at": "q = (0, 0, 1/3)", "equivalent_wavevectors": 2, "frequency_cm-1": 134, "speed_km_per_s": 14, "lifetime_ps": 29, "percent_of_heat": 3.2}, {"branch": 2, "at": "q = (0, 1/7, 1/3)", "equivalent_wavevectors": 6, "frequency_cm-1": 126, "speed_km_per_s": 8.9, "lifetime_ps": 29, "percent_of_heat": 3.2}, {"branch": 3, "at": "q = (1/7, 0, 1/3)", "equivalent_wavevectors": 6, "frequency_cm-1": 181, "speed_km_per_s": 13, "lifetime_ps": 12, "percent_of_heat": 2.6}, {"branch": 1, "at": "q = (1/7, 0, 0)", "equivalent_wavevectors": 6, "frequency_cm-1": 78, "speed_km_per_s": 7.9, "lifetime_ps": 26, "percent_of_heat": 2.6}, {"branch": 1, "at": "q = (0, 1/7, 1/3)", "equivalent_wavevectors": 6, "frequency_cm-1": 118, "speed_km_per_s": 8.4, "lifetime_ps": 24, "percent_of_heat": 2.4}], "heat_capacity_weighted_anharmonic_linewidth_percent_of_frequency": 0.43, "cubic_forces_at_classical_thermal_displacements_percent_of_harmonic": 18, "four_phonon_percent_of_heat_carrying_phonons_scattering": 3, "tunnelling_percent_of_conductivity": 1}, "ground_state": {"method": "r²SCAN", "program": "dft", "energy_above_hull_meV_per_atom": 78, "magnetic_order": "none"}, "notes_on_the_results": {"notes": ["The conductivity would be 3% higher without four-phonon scattering, and unchanged in the relaxation-time approximation.", "Our own correction for the longest sound waves, which phono3py's mesh samples poorly, gives 15% of the conductivity.", "By the fitted force constants, the lowest optical mode at Γ is 439 cm⁻¹, moving the atoms mostly along c, with 71% of its kinetic energy on C (44% on C2 and 28% on C1) and 29% on B (22% on B1); and the lowest mode of the waves that double the cell, at q = (1/2, 0, 1/2), is 258 cm⁻¹, moving the atoms mostly perpendicular to c, with 84% of its kinetic energy on B (46% on B1 and 38% on B2) and 16% on C (16% on C2).", "A separate calculation of its harmonic spectrum, by frozen waves, found no imaginary mode at its own wavevectors.", "The remaining notes are on the crystal's structure and ground state.", "The crystal lies 78 meV per atom above another structure of this formula, one from the Materials Project in space group Cm."]}, "run_times": {"this_property": ["Drawing of randomly displaced supercells: 2 s on 4 vCPUs (AMD EPYC).", "r²SCAN single point, 78 runs: from 4 s (60 atoms, 12 k-points) to 12 s (75 atoms, 25 k-points) on 16 vCPUs, summing to 9.4 min.", "r²SCAN single point, 10 runs (45 atoms, 18 k-points): 10 to 12 s each on 4 vCPUs (AMD EPYC), summing to 1.9 min.", "r²SCAN DFPT permittivity and Born charges with their ground state (15 atoms, 175 k-points, further k-points of its own for the field's response): 9 s on 16 vCPUs (AMD EPYC).", "phono3py and FourPhonon, phonon Boltzmann transport with three-phonon scattering and randomly sampled four-phonon processes, after a fit of force constants to given forces (15 atoms, 441 three-phonon q-points): 2.9 min on 16 vCPUs (AMD EPYC).", "Together these used 3.4 vCPU-hours."]}}